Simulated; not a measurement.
{"formula": "AuSbS2", "space_group": "P-1", "property": "band gap under pressure", "method": {"name": "r²SCAN+rVV10, from cells of slightly less and more volume with the shape and atoms relaxed, at 0 K", "program": "dft", "known_error": "In our tests of r²SCAN on nine mostly stiff crystals without moments, the gap's dE/d ln V was on average 1.0 eV from the measured one and its dE/dP 7 meV per GPa, though a soft crystal's error per GPa can be many times that."}, "notes": ["Its molecules, chains or layers are only weakly bound to one another, so the modulus, and any slope per GPa, is rough.", "The slopes leave out spin–orbit coupling, which can change them.", "The remaining notes are on the crystal's structure and ground state.", "The gap in r²SCAN+rVV10 is typically 20 to 30% too narrow, by our tests."], "caution": "Some of these results are doubtful; see the notes after them.", "values": {"gap_slope_with_pressure_meV_per_GPa": null, "gap_slope_with_log_volume_eV": null, "least_direct_gap_slope_with_log_volume_eV": null, "hydrostatic_bulk_modulus_GPa": 17.2}, "structure": {"cell": {"a": 5.561, "b": 6.46, "c": 6.531, "alpha": 117.8, "beta": 84.66, "gamma": 100.7}, "sites": [["Au", "2i", 0.0389, 0.472, 0.2285], ["Sb", "2i", 0.3577, 0.1092, 0.3129], ["S", "2i", 0.2295, 0.8757, 0.8613], ["S", "2i", 0.4037, 0.7206, 0.2735]], "relaxed_in": "r²SCAN+rVV10", "starting_structure": "a calculated one from the Alexandria database"}, "ground_state": {"method": "r²SCAN+rVV10", "program": "dft", "energy_above_hull_meV_per_atom": 86, "band_gap_eV": 1.28, "band_gap_with_spin_orbit_eV": 1.21, "magnetic_order": "none"}, "notes_on_the_results": {"notes": ["With 2% less and more volume (steps of 0.02 in ln V), and the shape and atoms relaxed, the pressure changes by +0.36 and −0.32 GPa, which is a bulk modulus of 17.2 GPa. Each 1% of volume changes a by 0.71%, b by 0.20% and c by 0.12%, and the angles too.", "The r²SCAN+rVV10 gap changes by +19 meV when squeezed and by −28 meV when stretched. Those make no single slope. The squeezed side alone gives a dE/d ln V of −0.95 eV and the stretched side −1.41, and neither counts as a result.", "The least direct gap changes by −20 meV when squeezed and by +31 meV when stretched. Those make no single slope. The squeezed side alone gives a dE/d ln V of 1.00 eV and the stretched side 1.53, and neither counts as a result.", "The remaining notes are on the crystal's structure and ground state.", "The crystal's relaxation moved far from the starting structure.", "Another structure of this formula, one built by analogy in space group C2/c, lies 39 meV per atom below the crystal."]}, "run_times": {"this_property": ["r²SCAN+rVV10 relaxation in a fixed cell, 11 runs (8 atoms, 210 k-points): from 17 s (4 steps) to 40 s (1 step) on 16 vCPUs (Intel Xeon), summing to 5.2 min.", "r²SCAN+rVV10 single point with band energies, 3 runs (8 atoms): from 8 s (48 k-points, bands at 78 k-points) to 12 s (48 k-points, bands at 108 k-points) on 16 vCPUs (Intel Xeon), summing to 32 s.", "Together these used 92 vCPU-minutes."]}}